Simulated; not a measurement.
{"material": "Aea2 Si₂CN₄(100) on Fm-3m Au(111)", "what": "A dielectric film's permittivity, and the inverse capacitance of its ideal interface, calculated in r²SCAN+rVV10", "check_against_measurements": "The interface capacitance from this method failed its check against measurements, so it is only an ideal, abrupt interface's and shouldn't be taken for a real device's. On six measured capacitors it did worse than guessing, being about 60 m²/F too low for two of amorphous Al₂O₃, for which sapphire stood in, and from 7 too low to 9 too high for the others. The permittivities were far better than guessing, but also missed the bars that were set beforehand: the static one through a few crystals with soft modes, and the electronic one narrowly.", "cell": {"method": "Both lattices are from r²SCAN+rVV10 in VASP, and the electrode is strained to fit the film. This is the pair's smallest fit, whose faces needn't be those that would grow. The learned potential PET-MAD, with D3's dispersion, relaxed 32 placings and chose the endings and how the two lie. r²SCAN+rVV10 in our DFT code then relaxed the stack to 0.01 eV/Å, within any symmetry that it nearly had, and with the electrode's last 3 Å held where that potential left it. The DFT runs have no spin. It wasn't searched for unstable modes, and nothing tests whether the two would react.", "film": {"bulk_lattice_lengths_A": [5.447, 13.937, 4.835], "atoms": 63, "thickness_between_outer_atoms_A": 22.8, "plane_at_the_interface_before_relaxing": "1 Si and 1 N"}, "electrode": {"bulk_lattice_lengths_A": [4.112, 4.112, 4.112], "atoms": 25, "thickness_between_outer_atoms_A": 10.2, "plane_at_the_interface_before_relaxing": "5 Au", "strain_in_the_plane": "−4.0% and −4.1%"}, "shortest_distance_across": "2.17 Å, from the electrode's Au to the film's N"}, "definitions": "The permittivity is along the film's normal. For a film of thickness t, 1/C per area is t/(ε ε₀) plus this one interface's inverse capacitance, and a capacitor's other interface adds its own. t counts from where the film would begin if all its atoms had the density of its middle, and each Å by which that plane is moved into the film adds 11.29/ε m²/F. A negative value only means that the film acts thinner than t. The added oxide thickness is the same quantity in Å of SiO₂. The electrode's imperfect screening is included. A small part of that, the Fermi level's rise within its bands, was worked out from its levels outside the program. Here t counts from 1.25 Å above the electrode's highest atom. Our DFT code's own output counts t from the input's dielectric_boundary, midway between the two sides, and lacks that small part, so it prints another value.", "with_relaxed_ions": {"method": "r²SCAN+rVV10, on 6×4 k-points with 0.15 eV of Gaussian smearing. A charged sheet over the film draws in 3×10¹² electrons per cm², and the values come from a straight line through the potential's change in the film. The ions relax in its field, at 0 K, with the film free along its normal and in shear but clamped in its plane. Constant forces cancel those that the first relaxation left.", "program": "Our DFT code (PAW, 500 eV)", "known_error": "The permittivity was a median of 4% from measurements at room temperature, on 39 crystals, but four of the five measured above 30 came out 18 to 110% too high. The inverse capacitance failed its check, and in trials on about 40 stacks a thicker film, a tighter relaxation or an electrode's finer k-mesh moved it by up to 0.8 m²/F, but for one that then fell into another structure.", "errors_from_the_lines_bend_and_any_leak_alone": {"permittivity": 0.01, "inverse_capacitance_m2_per_F": 0.08}, "static_permittivity": 5.12, "inverse_interface_capacitance_m2_per_F": -1.8, "added_oxide_thickness_A": -0.6}, "with_frozen_ions": {"method": "r²SCAN+rVV10, on 6×4 k-points with 0.15 eV of Gaussian smearing. A charged sheet over the film draws in 3×10¹² electrons per cm², and the values come from a straight line through the potential's change in the film. The ions are frozen.", "program": "Our DFT code (PAW, 500 eV)", "known_error": "The permittivity was 5% too high on average, against 36 measured crystals. This inverse capacitance wasn't compared with measurements. A k-mesh twice as fine moved it by up to 0.3 m²/F on ten electrodes. VASP repeated it within 0.5 on five of the six stacks that had a value in both codes.", "errors_from_the_lines_bend_and_any_leak_alone": {"permittivity": 0.009, "inverse_capacitance_m2_per_F": 0.1}, "electronic_permittivity": 2.9, "inverse_interface_capacitance_m2_per_F": -3.0, "added_oxide_thickness_A": -1.0}, "bulk_crystal": {"method": "The dielectric response of the film's bulk crystal in r²SCAN+rVV10, along the film's normal, at 0 K and in a fixed cell", "program": "our DFT code", "known_error": "Against measurements, the electronic value was 5% too high on average (41 crystals). The static one was a median of 5% off (43), but up to 60% too high where a mode is soft, and over three times too high in rutile.", "pressure_at_this_lattice_GPa": -0.2, "static_permittivity": 5.17, "electronic_permittivity": 2.85}, "structure": {"about": "As relaxed above. The first 63 atoms are the film's.", "cell_in_the_plane_A": [[4.835, 0.0], [2.418, 6.968]], "symbols": "N Si N C N Si N N Si N C N Si N N Si N C N Si N N Si N C N Si N N Si N C N Si N N Si N C N Si N N Si N C N Si N N Si N C N Si N N Si N C N Si N Au Au Au Au Au Au Au Au Au Au Au Au Au Au Au Au Au Au Au Au Au Au Au Au Au", "positions_A": "3.94 1.13 41.04; 2.45 0.77 40.58; 1.75 -0.73 40.68; 4.38 5.04 40.62; 4.50 3.85 40.58; 4.65 2.23 40.02; 1.50 1.93 39.75; 3.94 2.18 38.41; 2.26 2.56 38.30; 1.99 4.23 38.15; 6.87 5.39 37.79; 4.45 -0.42 37.45; 4.68 1.25 37.17; 1.51 1.66 37.02; 3.94 1.69 35.67; 2.26 1.40 35.48; 1.94 -0.18 34.95; 1.98 -1.39 35.04; 4.37 4.38 35.13; 4.68 2.80 34.57; 1.52 2.50 34.37; 3.93 2.58 33.02; 2.26 2.98 32.89; 2.02 4.65 32.66; 4.46 -1.16 32.32; 4.43 -0.01 31.98; 4.68 1.66 31.76; 1.52 2.06 31.62; 3.94 2.15 30.27; 2.26 1.84 30.08; 1.96 0.27 29.51; 1.99 -0.93 29.63; 4.37 4.84 29.74; 4.67 3.26 29.18; 1.52 2.96 28.98; 3.93 3.03 27.63; 2.26 3.44 27.50; 2.02 5.11 27.27; 4.46 -0.70 26.93; 4.43 0.45 26.58; 4.68 2.12 26.37; 1.52 2.52 26.24; 3.94 2.61 24.88; 2.26 2.31 24.69; 1.95 0.74 24.12; 1.99 -0.46 24.24; 4.37 5.31 24.37; 4.68 3.74 23.80; 1.52 3.43 23.61; 3.93 3.53 22.25; 2.26 3.94 22.13; 2.03 5.61 21.95; 4.47 -0.20 21.58; 4.44 0.95 21.22; 4.68 2.61 20.98; 1.51 3.04 20.86; 3.94 3.07 19.48; 2.26 2.76 19.32; 1.98 1.12 18.92; 2.12 -0.05 19.17; 4.62 5.73 19.38; 4.77 4.26 18.51; 1.51 3.77 18.20; 5.06 0.87 6.00; 1.84 0.87 8.58; 3.41 6.40 11.07; 4.96 0.72 13.52; 1.64 0.55 16.05; 5.06 6.45 6.00; 6.68 6.45 8.58; 5.84 5.01 11.06; 4.97 6.29 13.54; 6.47 6.19 16.07; 5.06 3.66 6.00; 1.84 3.66 8.58; 1.00 2.22 11.06; 4.98 3.52 13.60; 1.67 3.35 16.08; 2.64 5.05 6.00; 4.26 5.05 8.58; 3.42 3.62 11.10; 2.57 4.90 13.63; 4.06 4.75 16.25; 2.64 2.27 6.00; 4.26 2.27 8.58; 3.41 0.84 11.09; 2.53 2.13 13.60; 4.08 1.95 16.07"}, "run_times": ["structure search with the learned potential PET-MAD and D3 (88 atoms): 273 s on 16 vCPUs (AMD EPYC).", "r²SCAN+rVV10 relaxation of the stack in our DFT code (88 atoms): 780 s on 16 vCPUs (Intel Xeon).", "r²SCAN+rVV10 gating of the stack with frozen ions in our DFT code (88 atoms): 401 s on 16 vCPUs (AMD EPYC).", "r²SCAN+rVV10 gating of the stack with relaxed ions in our DFT code (88 atoms): 1,359 s on 32 vCPUs (AMD EPYC).", "r²SCAN+rVV10 dielectric response of the bulk crystal in our DFT code (14 atoms): 118 s on 16 vCPUs (AMD EPYC)."]}